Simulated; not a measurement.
{"formula": "Pd2ZrSb", "space_group": "P6_3/mmc", "property": "Mössbauer parameters", "of": {"nucleus": "121Sb"}, "method": {"name": "r²SCAN", "program": "dft", "known_error": "In our tests its isomer shifts missed 16 measured ones by 0.5 mm/s on average, and its quadrupole couplings missed 83 measured ones of various elements, three of them Sb's, by 10% in the median."}, "notes": ["The parameters are for atoms at rest. Velocities are for the γ ray of 37.13 keV. The coupling is eQVzz, for the ground level's tabulated quadrupole moment Q of −543 mb (Stone, IAEA, INDC(NDS)-0833, 2021).", "The isomer shift is against InSb, from the density at the nucleus by a straight line that is fitted to the measured shifts of 16 sites. In our tests that line put InSb itself at +0.47 mm/s, and not at zero. How well it ranks similar crystals hasn't been tested.", "Spin–orbit coupling is left out, which can move the gradients at and beside Sb. In our tests it moved some heavy elements' by next to nothing, and Bi's in Bi₂Se₃ by over half."], "caution": "Some of these results are doubtful; see the notes after them.", "values": {"sites": {"Sb": {"isomer_shift_mm_per_s": 2.41, "quadrupole_coupling_mm_per_s": 0.19, "Vzz_1e21_V_per_m2": -0.44, "asymmetry": 0, "Vzz_axis": "along c"}}}, "structure": {"cell": {"a": 4.449, "c": 8.722}, "sites": [["Pd", "4f", "1/3", "2/3", 0.5943], ["Zr", "2c", "1/3", "2/3", 0.25], ["Sb", "2a", 0, 0, 0]], "relaxed_in": "r²SCAN", "starting_structure": "a calculated one from the Alexandria database"}, "ground_state": {"method": "r²SCAN", "program": "dft", "energy_above_hull_meV_per_atom": 89, "magnetic_order": "none"}, "notes_on_the_results": {"notes": ["At Sb, a coarser mesh of k-points changes the quadrupole coupling by 0.03 mm/s.", "By Löwdin's projections, Sb's valence shell holds 1.52 s and 3.68 p electrons, of which the p orbital along the axis of Vzz holds 1.24 electrons, and the two across it 1.22 each on average. These counts move charge from anions to cations, so they compare only between sites with like neighbours, and to about 0.03 electron. In our tests an imbalance of under 0.2 electron followed the gradient poorly. In a few test crystals an s electron was worth about −19 mm/s of shift, and a p electron +1."]}, "run_times": {"this_property": ["r²SCAN single point with electric field gradients (8 atoms, 3,240 k-points): 10 s on 16 vCPUs (AMD EPYC).", "r²SCAN single point with electric field gradients (8 atoms, 1,568 k-points): 26 s on 4 vCPUs (Intel Xeon).", "r²SCAN single point (8 atoms, 726 k-points): 15 s on 4 vCPUs (Intel Xeon).", "Together these used 5.4 vCPU-minutes."]}}